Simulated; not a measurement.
{"formula": "Na2Cd2IrO6", "space_group": "C2/m", "property": "effective masses", "method": {"name": "r²SCAN without spin–orbit coupling or phonons, as the bare bands' conductivity masses, averaged over each edge's carriers at 300 K", "program": "The DFT code and BoltzTraP2 26.3.1", "known_error": "We have no test on magnets, whose masses depend strongly on the functional."}, "notes": ["A carrier's mass is the harmonic mean over directions.", "The distance to the next band is the least at one k-point, among the states within 0.1 eV of the edge.", "Spin–orbit coupling on its heavy atoms can change the masses markedly.", "The moments are held in their order, which a real crystal may have lost at 300 K. Another order, even of nearly the same energy, can halve or double a heavy mass.", "Values are capped at 50 mₑ. A heavier mass is only rough, and the interpolation's noise can make it far too light.", "The remaining notes are on the crystal's structure and ground state.", "The magnetic orders were compared without spin–orbit coupling, which is strong on Ir, and can change which is lowest.", "r²SCAN can choose the wrong magnetic order, or give one to a crystal that really has none."], "caution": "Some of these results are doubtful; see the notes after them.", "structure": {"cell": {"a": 5.805, "b": 9.516, "c": 5.719, "beta": 110.15}, "sites": [["Na", "4g", 0, 0.171, 0], ["Cd", "4h", 0, 0.3404, 0.5], ["Ir", "2c", 0, 0, 0.5], ["O", "4i", 0.2082, 0, 0.2958], ["O", "8j", 0.2053, 0.1467, 0.7038]], "relaxed_in": "r²SCAN", "starting_structure": "a calculated one from the Alexandria database"}, "values": {"electron_mass_mₑ": 1.5, "electron_masses_by_direction_mₑ": {"along a": 0.71, "along b": 1.9, "normal to the ab plane": "over 50"}, "electron_density_of_states_mass_mₑ": 3.9, "effective_density_of_conduction_states_at_300_K_per_cm3": 1.9e+20, "distance_to_the_next_conduction_band_of_its_spin_eV": 0.26, "hole_mass_mₑ": 2.7, "hole_masses_by_direction_mₑ": {"at 2° from a": 1.4, "along b": 3.5, "at 2° from the normal to the ab plane": 9.2}, "hole_density_of_states_mass_mₑ": 4.7, "effective_density_of_valence_states_at_300_K_per_cm3": 2.6e+20, "distance_to_the_next_valence_band_of_its_spin_eV": 0.14}, "ground_state": {"method": "r²SCAN", "program": "dft", "energy_above_hull_meV_per_atom": 47, "magnetic_order": "antiferromagnetic"}, "notes_on_the_results": {"notes": ["Electrons: 0.71 mₑ along a, 1.86 along b and 110 normal to the ab plane, with a harmonic mean of 1.54. Their density-of-states mass, with all bands and valleys, is 3.89 mₑ. At the edge's own wavevector, the next band of its spin lies 0.42 eV higher. Among the states within 0.1 eV of the edge, that vertical distance falls to about 0.26 eV.", "The gap of these bands, 0.55 eV, is well under HSE06's, 1.57, but HSE06 can overstate the gaps of such compounds, so either may be the nearer.", "The real crystal may be a metal, without these band edges.", "The magnetic cell is twice as large as the crystal's primitive cell. That folds the bands, so the next band can be the same one, brought from another wavevector.", "The remaining notes are on the crystal's structure and ground state.", "Without a U, the gap in r²SCAN of a compound with moments on an open d shell can be several times too narrow."]}, "run_times": {"this_property": ["r²SCAN single point with band energies, 6 runs (22 atoms, 147 k-points, spin-polarised): from 21 s (bands at 60 k-points) to 83 s (bands at 320 k-points) on 16 vCPUs (Intel Xeon), summing to 5.2 min.", "BoltzTraP2, band interpolation and Boltzmann transport (22 atoms, 14 bands, 574 irreducible k-points): 10 s on 4 vCPUs (Intel Xeon).", "Together these used 84 vCPU-minutes."]}}